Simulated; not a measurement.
{"formula": "V3NiPt4", "space_group": "Pmmm", "property": "electric field gradients and quadrupole couplings", "method": {"name": "r²SCAN", "program": "our DFT code", "known_error": "These runs use our DFT code's usual PAW data, as the ground state did."}, "notes": ["The gradients are for atoms at rest. Vzz is the tensor's principal value of largest size. A coupling is the size of eQVzz/h, for the isotope's tabulated quadrupole moment Q (Stone, IAEA, INDC(NDS)-0833, 2021). A site's number counts its element's sites in the structure's order.", "Spin–orbit coupling is left out, which can move the gradients at and beside Pt. In our tests it moved some heavy elements' by next to nothing, and Bi's in Bi₂Se₃ by over half.", "The gradients are those of the magnetic state, whose order, uneven filling of the orbitals or slight distortion can give a site a gradient or an asymmetry that the structure's symmetry forbids. Where it makes a site's atoms differ, the largest is given. An NQR line leaves out the hyperfine field of that order, which would split it.", "The remaining notes are on the crystal's structure and ground state.", "r²SCAN can give a metal moments that are too large, or that the real one lacks, and can choose the wrong order.", "r²SCAN's large moments on V made several metals' volumes over 5% too large in our tests."], "caution": "Some of these results are doubtful; see the notes after them.", "structure": {"cell": {"a": 3.835, "b": 3.8, "c": 7.681}, "sites": [["V", "1a", 0, 0, 0], ["V", "2s", 0.5, 0, 0.2531], ["Ni", "1c", 0, 0, 0.5], ["Pt", "1f", 0.5, 0.5, 0], ["Pt", "1h", 0.5, 0.5, 0.5], ["Pt", "2r", 0, 0.5, 0.251]], "relaxed_in": "r²SCAN", "starting_structure": "a calculated one from the Alexandria database"}, "values": {"sites": {"V1": {"Vzz_1e21_V_per_m2": -1.11, "asymmetry": 0.15, "isotope": "51V", "quadrupole_coupling_size_MHz": 1.39, "highest_NQR_line_MHz": 0.298}, "V2": {"Vzz_1e21_V_per_m2": 3.11, "asymmetry": 0.05, "isotope": "51V", "quadrupole_coupling_size_MHz": 3.91, "highest_NQR_line_MHz": 0.838}, "Ni": {"Vzz_1e21_V_per_m2": -2.22, "asymmetry": 0.36, "isotope": "61Ni", "quadrupole_coupling_size_MHz": 8.71, "highest_NQR_line_MHz": 4.44}, "Pt1": {"Vzz_1e21_V_per_m2": 2.12, "asymmetry": 0.11, "Vzz_axis": "along a"}, "Pt2": {"Vzz_1e21_V_per_m2": 7.76, "asymmetry": 0.33, "Vzz_axis": "along b"}, "Pt3": {"Vzz_1e21_V_per_m2": 7.21, "asymmetry": 0.24, "Vzz_axis": "along b"}}}, "ground_state": {"method": "r²SCAN", "program": "our DFT code", "energy_above_hull_meV_per_atom": 55, "magnetic_order": "antiferromagnetic"}, "notes_on_the_results": {"notes": ["At Pt1, a coarser mesh of k-points changes the gradient by 9%.", "By Löwdin's projections in our DFT code, Pt1's d orbitals hold 8.89 electrons, and dxy + dx²−y² − (dxz + dyz)/2 − dz² is −0.01, with z along the axis of Vzz; Pt2's d orbitals hold 8.95 electrons, and dxy + dx²−y² − (dxz + dyz)/2 − dz² is −0.04, with z along the axis of Vzz; Pt3's d orbitals hold 8.92 electrons, and dxy + dx²−y² − (dxz + dyz)/2 − dz² is −0.02, with z along the axis of Vzz. These counts move charge from anions to cations, so they compare only between sites with like neighbours, and to about 0.03 electron. A positive imbalance makes Vzz more positive, but uneven p orbitals, which aren't counted, often outweigh it.", "The gradient at Pt1, Pt2 and Pt3 is what is left of large parts that cancel.", "The gradient at Ni is less sure than the known error says. In our repeats of gradients over 0.3 × 10²¹ V/m² that passed our other checks, our DFT code's and VASP's sizes differed by over a quarter at 17 of 48 sites of Ni, against 4% of the sites of most other elements.", "At V1, V2 and Ni, a coarser mesh of k-points may change the gradient by up to a quarter, or by 0.04 × 10²¹ V/m² where it is small.", "We haven't compared a gradient at Pt1, Pt2 and Pt3 with measurement, so the known error doesn't cover it.", "The remaining notes are on the crystal's structure and ground state.", "In its magnetic order, a distortion shifts atoms by up to 0.03 Å, which is averaged out in the structure that is given."]}, "run_times": {"this_property": ["Our DFT code, r²SCAN single point with electric field gradients (16 atoms, 864 k-points, spin-polarised): 3.2 min on 16 vCPUs (Intel Xeon).", "Our DFT code, r²SCAN single point with electric field gradients on a coarser k-mesh as a check (16 atoms, 400 k-points, spin-polarised): 3.4 min on 16 vCPUs (Intel Xeon).", "Our DFT code, r²SCAN single point (16 atoms, 400 k-points, spin-polarised): 99 s on 16 vCPUs (AMD EPYC).", "Together these used 2.2 vCPU-hours."]}}